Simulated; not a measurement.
{"material": "amorphous SiO₂/largely crystalline HfO₂ with an oxide layer of B, at 10.9×10¹⁴ cations/cm²", "family": "thinner and thicker dipole layers between amorphous silica and largely crystalline hafnia", "design": {"dopant": "B", "codopant": null, "share": 50, "cations": 12}, "added_cations_1e14_per_cm2": {"B": 10.88}, "method": "Learned potentials made this structure. NEP89 quenched the two films, and PET-MAD relaxed them, and then, with every mass set to 25 u, melted the middle of the stack at 5000 K, held it at 3200 K for 4.5 ps, cooled it to 1400 K in 9 ps and then to 100 K, and relaxed it. r²SCAN at 500 eV (PAW, Γ point, dipole correction) then relaxed it for up to 12 steps, towards 0.12 eV/Å. Atoms tagged 0 stayed where the potentials put them, and those tagged 2 moved as one body. The undoped stacks' and crystalline oxides' values were calculated beforehand in the DFT code, with the same PAW files. A threshold shift is the vacuum step of a blank, which is the same stack with a layer of HfO₂, less this stack's. The blank's layer has as many cations as this one. What HSE06 adds to the blank is taken from a blank with eight. No cell was tested for whether bonds still join the silica to the hafnia.", "check_against_measurements": "At this dose the method failed its check. With La, Al and Y, mean shifts from the blank were 0.37 V off, where predicting no shift gives 0.29, though the three came out in the measured order. From the stack with no layer, which wasn't the check's zero, they were 0.20 V off. The measured values were interpolated or scaled from other doses, and the other elements and quantities are unchecked at this one. No measured shift was compared for B.", "limits": "There is no silicon channel, gate metal or fixed charge, and the layer was put at the interface by hand. The potentials have no explicit long-range electrostatics. PET-MAD's energies favour large dipoles more than r²SCAN's do, so it probably exaggerates differences between layers. The slab's free faces can set its gap. The melt's height is fixed by an assumed volume for each oxide, which the added thickness mostly repeats.", "note": "This is one small glass. Its step scatters from glass to glass by 0.6 to 1.2 V, depending on the layer, so only the mean of many is a prediction. A state's shares are as the DFT code divides it among the atoms, and another division would give other shares.", "zero_of_the_shifts": "The blank only adds HfO₂ to HfO₂, which should shift nothing, yet its vacuum step lies 0.41 ± 0.05 V from that of the stack with no layer, for an unknown cause. So the zero of these shifts is unsure by about that much, and those from the blank were mostly more negative than the measured ones. This layer's mean shift is negative from the blank and positive from the stack with no layer, so the calculation doesn't show which way it moves a threshold.", "threshold_shift_of_all_cells_V": {"mean": -0.184, "standard_error": 0.105, "cells": 127, "mean_from_the_stack_with_no_layer": 0.22}, "r2SCAN": {"vacuum_step_hafnia_less_silica_eV": -1.03, "slab_gap_eV": 4.211, "highest_filled_state_shares": {"Si": 0.0, "O": 0.94, "Hf": 0.02, "B": 0.04}, "lowest_empty_state_shares": {"Si": 0.0, "O": 0.4, "Hf": 0.6, "B": 0.0}, "threshold_shift_V": -0.657, "largest_force_left_eV_per_angstrom": 0.109, "dopants": {"B": {"effective_coordination_number": 2.94, "oxygen_bond_angstrom": 1.368, "share_of_its_oxygens_on_Si": 0.29, "share_of_its_oxygens_on_Hf": 0.46}}, "Si_O_Si_bridges": 44, "oxygens_on_one_Si": 8, "O_O_bonds": 0}, "structure_from_the_learned_potentials": {"cell_angstrom": [10.5, 10.5, 30.0], "elements": "Si O Si O O O O O O Si O O O O Si Si O Si O Si O O O O Si O Si Si O O Si O O Si Si Si O O O Si O Si O O O Si Si Si Si O O O O O O O O O O O Si Si O O Si O O Si O O O O Hf O O O O O O O O O O O Hf Hf Hf O Hf O O O O O Hf Hf O O Hf O Hf O O O Hf O O O O Hf Hf O O Hf O O O O Hf Hf O O Hf Hf O O Hf O O Hf O O O Hf Hf O O O Hf O Hf O Hf O O O O O B B O B B O O O B O B B O O B O O B B O O O B B O O", "tags": "111010101100101011100001100001100000100110101101111001101110001000011100111121222112111212221112212122221211222122212111211211122111122112212222111111111111111111111111111111", "positions_angstrom": [[6.25, 9.678, 10.892], [10.421, 0.872, 10.471], [2.726, 8.523, 11.884], [9.895, 1.526, 6.367], [6.184, 2.478, 12.524], [2.95, 8.216, 5.645], [3.497, 7.087, 14.814], [3.954, 6.67, 9.069], [8.71, 1.887, 12.169], [9.943, 0.862, 12.066], [7.539, 0.433, 5.598], [5.524, 9.154, 5.57], [1.507, 7.458, 11.916], [8.316, 4.594, 8.01], [7.087, 8.139, 13.442], [4.426, 3.384, 8.892], [5.231, 0.462, 14.011], [7.258, 4.433, 9.233], [2.017, 2.381, 10.593], [0.412, 2.685, 6.91], [1.203, 8.597, 7.556], [1.874, 0.763, 8.534], [1.94, 2.366, 6.493], [7.465, 5.715, 10.243], [8.292, 5.782, 11.674], [10.326, 4.081, 6.345], [7.068, 9.426, 6.04], [8.041, 10.284, 8.639], [0.317, 2.795, 8.538], [5.638, 8.505, 9.994], [2.096, 0.834, 13.306], [9.375, 7.399, 7.59], [2.1, 6.208, 7.139], [9.219, 7.242, 5.973], [4.06, 9.236, 6.299], [2.875, 1.327, 7.344], [1.159, 10.3, 16.9], [3.12, 4.274, 8.564], [8.546, 5.795, 5.648], [7.584, 2.954, 11.828], [6.663, 9.139, 12.291], [1.636, 7.568, 6.366], [7.829, 6.912, 12.714], [5.764, 4.244, 8.539], [7.438, 3.137, 10.21], [5.159, 1.245, 12.636], [8.265, 1.59, 6.475], [4.221, 8.238, 9.3], [0.575, 6.839, 10.739], [4.316, 2.954, 10.499], [7.576, 10.235, 10.155], [0.289, 7.352, 5.44], [3.415, 0.221, 6.3], [9.878, 5.961, 11.361], [3.087, 8.805, 10.317], [9.588, 9.929, 8.304], [8.012, 4.384, 12.435], [5.215, 0.385, 11.248], [9.529, 9.934, 12.662], [7.849, 1.303, 8.054], [10.303, 8.498, 8.353], [2.657, 5.803, 8.614], [1.485, 5.946, 9.728], [7.112, 9.356, 7.672], [8.732, 4.411, 6.466], [4.313, 8.902, 7.85], [8.168, 8.371, 5.438], [0.966, 1.678, 9.545], [2.338, 9.937, 12.559], [10.457, 8.07, 9.89], [4.19, 2.051, 7.99], [7.878, 3.098, 5.974], [4.216, 10.039, 18.971], [4.461, 3.265, 20.578], [0.823, 6.009, 20.888], [2.56, 5.99, 19.023], [0.815, 4.29, 24.561], [2.61, 0.797, 18.927], [4.316, 4.29, 24.561], [0.816, 9.539, 24.561], [9.568, 1.881, 22.552], [4.335, 0.701, 20.886], [9.439, 2.054, 16.495], [7.816, 9.538, 24.56], [6.069, 0.018, 15.84], [4.246, 4.689, 19.127], [6.09, 7.173, 20.463], [4.317, 9.538, 24.561], [2.619, 7.439, 20.372], [6.067, 9.856, 22.741], [6.064, 1.883, 22.552], [9.567, 9.855, 22.74], [7.825, 0.83, 20.932], [5.735, 1.104, 18.738], [0.865, 4.695, 19.165], [2.565, 8.388, 24.132], [4.313, 7.098, 24.499], [9.446, 6.844, 15.752], [9.567, 3.139, 24.134], [7.921, 7.875, 17.294], [4.317, 5.723, 23.031], [7.818, 4.289, 24.562], [7.819, 7.097, 24.502], [4.318, 1.849, 24.508], [9.706, 7.326, 20.439], [2.566, 4.608, 22.743], [4.569, 8.491, 20.259], [1.248, 7.191, 15.573], [9.567, 4.603, 22.739], [6.067, 3.138, 24.134], [9.567, 8.388, 24.132], [7.858, 6.05, 20.884], [0.816, 7.097, 24.505], [4.318, 0.476, 23.036], [2.56, 7.134, 22.547], [4.306, 5.996, 20.89], [0.817, 1.848, 24.507], [2.569, 8.789, 18.8], [7.839, 4.839, 18.872], [0.904, 10.006, 18.931], [2.568, 1.886, 22.553], [4.029, 7.944, 12.654], [9.502, 2.064, 20.468], [2.566, 3.14, 24.136], [0.788, 0.708, 20.823], [9.907, 1.108, 18.66], [2.57, 2.088, 20.456], [6.068, 4.606, 22.743], [6.067, 7.132, 22.549], [6.157, 2.09, 20.484], [7.607, 8.322, 19.632], [2.556, 3.484, 19.025], [7.813, 3.326, 20.374], [7.818, 0.473, 23.034], [0.816, 5.725, 23.031], [5.646, 1.867, 16.486], [6.018, 5.834, 18.991], [7.816, 1.847, 24.503], [0.818, 0.476, 23.034], [9.634, 5.906, 19.019], [7.819, 5.723, 23.032], [9.57, 7.131, 22.549], [6.066, 8.388, 24.131], [2.568, 9.86, 22.744], [0.679, 3.268, 20.616], [7.925, 9.083, 14.436], [6.061, 3.361, 18.405], [9.565, 3.384, 18.504], [2.419, 7.812, 15.284], [3.238, 2.413, 11.124], [0.847, 8.52, 20.554], [2.517, 4.637, 16.911], [9.297, 9.677, 14.118], [1.255, 4.611, 17.029], [9.667, 8.736, 18.733], [4.994, 9.626, 17.176], [9.657, 2.176, 17.8], [3.783, 4.652, 16.99], [10.463, 7.654, 15.309], [8.453, 6.72, 16.658], [7.942, 5.516, 17.006], [3.462, 1.82, 12.469], [8.351, 8.402, 18.457], [7.873, 0.279, 16.566], [0.756, 1.531, 12.805], [5.82, 2.138, 17.778], [4.416, 7.57, 13.932], [10.329, 8.763, 14.563], [2.146, 0.845, 14.903], [2.637, 9.149, 15.393], [1.9, 10.246, 15.793], [8.929, 0.876, 15.94], [5.748, 7.669, 14.268], [9.429, 0.46, 14.773]]}, "structure_after_r2SCAN": {"cell_angstrom": [10.5, 10.5, 30.0], "elements": "Si O Si O O O O O O Si O O O O Si Si O Si O Si O O O O Si O Si Si O O Si O O Si Si Si O O O Si O Si O O O Si Si Si Si O O O O O O O O O O O Si Si O O Si O O Si O O O O Hf O O O O O O O O O O O Hf Hf Hf O Hf O O O O O Hf Hf O O Hf O Hf O O O Hf O O O O Hf Hf O O Hf O O O O Hf Hf O O Hf Hf O O Hf O O Hf O O O Hf Hf O O O Hf O Hf O Hf O O O O O B B O B B O O O B O B B O O B O O B B O O O B B O O", "tags": "111010101100101011100001100001100000100110101101111001101110001000011100111121222112111212221112212122221211222122212111211211122111122112212222111111111111111111111111111111", "positions_angstrom": [[6.283, 9.654, 10.891], [10.455, 0.887, 10.452], [2.775, 8.515, 11.853], [9.895, 1.526, 6.367], [6.215, 2.512, 12.477], [2.95, 8.216, 5.645], [3.631, 6.952, 14.711], [3.954, 6.67, 9.069], [8.749, 1.887, 12.136], [9.996, 0.882, 12.038], [7.539, 0.433, 5.598], [5.524, 9.154, 5.57], [1.553, 7.449, 11.904], [8.316, 4.594, 8.01], [7.193, 8.103, 13.405], [4.426, 3.384, 8.892], [5.457, 0.474, 14.002], [7.261, 4.435, 9.23], [2.07, 2.375, 10.585], [0.412, 2.685, 6.91], [1.203, 8.597, 7.556], [1.874, 0.763, 8.534], [1.94, 2.366, 6.493], [7.486, 5.714, 10.24], [8.362, 5.764, 11.644], [10.326, 4.081, 6.345], [7.068, 9.426, 6.04], [8.041, 10.284, 8.639], [0.317, 2.795, 8.538], [5.659, 8.492, 9.988], [2.196, 0.841, 13.221], [9.375, 7.399, 7.59], [2.1, 6.208, 7.139], [9.219, 7.242, 5.973], [4.06, 9.236, 6.299], [2.875, 1.327, 7.344], [1.659, 10.276, 16.835], [3.12, 4.274, 8.564], [8.546, 5.795, 5.648], [7.626, 2.959, 11.804], [6.735, 9.101, 12.27], [1.636, 7.568, 6.366], [7.986, 6.935, 12.662], [5.764, 4.244, 8.539], [7.472, 3.137, 10.189], [5.255, 1.239, 12.641], [8.265, 1.59, 6.475], [4.243, 8.23, 9.291], [0.609, 6.838, 10.73], [4.36, 2.964, 10.492], [7.596, 10.231, 10.155], [0.289, 7.352, 5.44], [3.415, 0.221, 6.3], [9.94, 5.906, 11.313], [3.107, 8.809, 10.287], [9.588, 9.929, 8.304], [8.066, 4.38, 12.414], [5.26, 0.363, 11.26], [9.571, 9.926, 12.567], [7.849, 1.303, 8.054], [10.303, 8.498, 8.353], [2.657, 5.803, 8.614], [1.497, 5.94, 9.72], [7.112, 9.356, 7.672], [8.732, 4.411, 6.466], [4.313, 8.902, 7.85], [8.168, 8.371, 5.438], [0.997, 1.697, 9.542], [2.373, 9.94, 12.475], [10.475, 8.066, 9.888], [4.19, 2.051, 7.99], [7.878, 3.098, 5.974], [4.912, 10.084, 18.817], [5.236, 3.316, 20.425], [1.603, 6.043, 20.702], [3.34, 6.033, 18.854], [1.599, 4.357, 24.395], [3.312, 0.83, 18.769], [5.1, 4.358, 24.395], [1.6, 9.607, 24.396], [10.352, 1.948, 22.386], [5.096, 0.749, 20.716], [9.972, 1.968, 16.405], [8.6, 9.606, 24.395], [6.656, 0.02, 15.683], [5.038, 4.738, 18.972], [6.843, 7.239, 20.299], [5.101, 9.606, 24.395], [3.379, 7.478, 20.213], [6.851, 9.923, 22.576], [6.849, 1.95, 22.386], [10.351, 9.923, 22.575], [8.594, 0.889, 20.767], [6.398, 1.146, 18.553], [1.657, 4.728, 18.954], [3.35, 8.456, 23.966], [5.097, 7.166, 24.333], [9.605, 6.783, 15.203], [10.351, 3.206, 23.968], [8.711, 7.767, 17.148], [5.101, 5.791, 22.865], [8.602, 4.357, 24.396], [8.603, 7.164, 24.336], [5.102, 1.916, 24.342], [10.488, 7.321, 20.274], [3.35, 4.675, 22.577], [5.305, 8.53, 20.081], [1.384, 7.231, 15.382], [10.351, 4.67, 22.573], [6.851, 3.206, 23.969], [10.351, 8.455, 23.967], [8.645, 6.132, 20.708], [1.6, 7.164, 24.34], [5.102, 0.544, 22.87], [3.345, 7.202, 22.382], [5.074, 6.047, 20.726], [1.601, 1.916, 24.341], [3.275, 8.829, 18.661], [8.606, 4.871, 18.736], [1.597, 10.022, 18.856], [3.352, 1.954, 22.387], [4.095, 7.947, 12.604], [10.27, 2.134, 20.323], [3.35, 3.208, 23.97], [1.551, 0.765, 20.692], [10.618, 1.12, 18.557], [3.342, 2.143, 20.28], [6.852, 4.674, 22.577], [6.851, 7.199, 22.384], [6.916, 2.114, 20.298], [8.231, 8.416, 19.395], [3.354, 3.519, 18.827], [8.58, 3.373, 20.209], [8.602, 0.541, 22.868], [1.6, 5.793, 22.866], [6.405, 1.929, 16.3], [6.799, 5.877, 18.848], [8.601, 1.914, 24.338], [1.602, 0.543, 22.869], [10.407, 5.91, 18.83], [8.603, 5.79, 22.866], [10.354, 7.199, 22.384], [6.85, 8.456, 23.966], [3.352, 9.927, 22.578], [1.468, 3.323, 20.423], [8.001, 9.103, 14.407], [6.829, 3.378, 18.259], [10.349, 3.394, 18.308], [2.601, 7.768, 15.138], [3.294, 2.406, 11.109], [1.595, 8.551, 20.441], [3.362, 4.76, 16.713], [9.425, 9.736, 14.012], [2.1, 4.722, 16.82], [10.375, 8.718, 18.624], [5.578, 9.648, 16.981], [10.337, 2.153, 17.674], [4.624, 4.767, 16.831], [10.63, 7.682, 15.024], [8.975, 6.608, 16.398], [8.601, 5.393, 16.831], [3.531, 1.804, 12.438], [9.064, 8.392, 18.289], [8.413, 0.161, 16.669], [0.821, 1.516, 12.789], [6.553, 2.177, 17.598], [4.536, 7.49, 13.838], [10.487, 8.906, 14.492], [2.4, 0.828, 14.796], [2.913, 9.09, 15.184], [2.269, 10.213, 15.665], [9.32, 0.84, 15.928], [5.864, 7.542, 14.161], [9.463, 0.548, 14.606]]}, "run_times": ["melt and quench of 2 cells with the learned potential PET-MAD, 64 runs (174 atoms): 2,327 to 4,877 s each on 4 vCPUs (AMD EPYC, Intel Xeon).", "r²SCAN relaxation, 128 runs (174 atoms): 106 to 581 s each on 16 vCPUs (AMD EPYC, Intel Xeon).", "HSE06 single point, 4 runs (174 atoms): 406 to 969 s each on 16 vCPUs (AMD EPYC, Intel Xeon)."]}